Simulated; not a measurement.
{"formula": "CuAlSeS", "space_group": "I2_12_12_1", "property": "electric field gradients and quadrupole couplings", "method": {"name": "r²SCAN", "program": "dft", "known_error": "In our tests on 74 crystals, 83 quadrupole couplings of various elements lay typically 10% from the measured ones, and within 25% four times in five, though small ones can be far off."}, "notes": ["The gradients are for atoms at rest. Vzz is the tensor's principal value of largest size. A coupling is the size of eQVzz/h, for the isotope's tabulated quadrupole moment Q (Stone, IAEA, INDC(NDS)-0833, 2021).", "The remaining notes are on the crystal's structure and ground state.", "r²SCAN puts Cu's and Ag's filled d levels too high, so such a compound's gap is typically 0.6 to 1.1 eV too narrow, and can close."], "caution": "Some of these results are doubtful; see the notes after them.", "structure": {"cell": {"a": 5.446, "b": 5.435, "c": 10.767}, "sites": [["Cu", "4c", 0, 0.25, 0.1395], ["Al", "4c", 0, 0.25, 0.6297], ["Se", "4b", 0.25, 0.4978, 0], ["S", "4a", 0.2614, 0, 0.25]], "relaxed_in": "r²SCAN", "starting_structure": "a calculated one from the Materials Project"}, "values": {"sites": {"Cu": {"Vzz_1e21_V_per_m2": -1.57, "asymmetry": 0.02, "Vzz_axis": "at 32° to its shortest bond (to S)", "isotope": "63Cu", "quadrupole_coupling_size_MHz": 8.36, "highest_NQR_line_MHz": 4.18}, "Al": {"Vzz_1e21_V_per_m2": 0.26, "asymmetry": 0.52, "isotope": "27Al", "quadrupole_coupling_size_MHz": 0.91, "highest_NQR_line_MHz": 0.26}, "Se": {"Vzz_1e21_V_per_m2": 9.39, "asymmetry": 0.91}, "S": {"Vzz_1e21_V_per_m2": -4.65, "asymmetry": 0.64, "isotope": "33S", "quadrupole_coupling_size_MHz": 7.81, "highest_NQR_line_MHz": 4.16}}}, "ground_state": {"method": "r²SCAN", "program": "dft", "energy_above_hull_meV_per_atom": 9, "magnetic_order": "none"}, "notes_on_the_results": {"notes": ["By Löwdin's projections, Cu's d orbitals hold 9.84 electrons, and dxy + dx²−y² − (dxz + dyz)/2 − dz² is +0.01, with z along the axis of Vzz. These counts move charge from anions to cations, so they compare only between sites with like neighbours, and to about 0.03 electron. A positive imbalance makes Vzz more positive, but uneven p orbitals, which aren't counted, often outweigh it.", "Where the asymmetry is near 1, Vzz's sign and axis say little."]}, "run_times": {"this_property": ["r²SCAN single point with electric field gradients (8 atoms, 245 k-points): 7 s on 4 vCPUs (AMD EPYC).", "r²SCAN single point (8 atoms, 245 k-points): 9 s on 4 vCPUs (AMD EPYC).", "Together these used 64 vCPU-seconds."]}}